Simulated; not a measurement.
{"formula": "SrGaGe", "space_group": "P6_3/mmc", "property": "vacancy", "of": {"defect": "Sr vacancy", "site": ["Sr", "2b", 0, 0, 0.25], "charge": 0}, "method": {"name": "r²SCAN supercell, relaxed in a fixed cell", "program": "dft", "known_error": "In 25 pure metals the vacancy's energy was 0.3 eV from the measured one on average and up to 1.1 eV off; no alloy or metallic compound was checked, and of magnetic compounds only two oxides, whose O vacancies were 0.3 and 0.9 eV too high."}, "notes": ["It is in a supercell of 84 atoms that repeats every 11.3 Å.", "Its cell was run without spin, so no moment was looked for.", "In the compound the chemical potential of Sr is at most its element's, and wherever it is lower, the vacancy costs less by as much.", "An element's sites are numbered in the order in which the structure lists them."], "caution": "The crystal's structure or ground state is in some doubt; see the notes after the results.", "values": {"formation_energy_with_its_atom_put_in_its_element_eV": 2.36, "the_same_with_no_atom_moved_eV": 2.81, "element_as": "fcc Sr (space group Fm-3m, ferromagnetic in r²SCAN, unlike the real metal; the moments lower that metal by about 8 meV per Sr atom)", "change_of_net_moment_muB": null}, "structure": {"cell": {"a": 4.256, "c": 19.039}, "sites": [["Sr", "2a", 0, 0, 0], ["Sr", "2b", 0, 0, 0.25], ["Ga", "4f", "1/3", "2/3", 0.1437], ["Ge", "4f", "1/3", "2/3", 0.6122]], "relaxed_in": "r²SCAN", "starting_structure": "a calculated one from the Materials Project"}, "ground_state": {"method": "r²SCAN", "program": "dft", "energy_above_hull_meV_per_atom": 0, "magnetic_order": "none"}, "notes_on_the_results": {"notes": ["Of the sites that DFT relaxed, the cheapest is Sr2.", "Relaxing moves the nearest atoms: 6 Ga by 0.41 Å inwards; 6 Ge by 0.10 Å inwards. The distances that shorten by 0.4 Å or more, to under 3.6 Å, are 3 Ga–Ga from 4.05 to 3.19 Å.", "A learned potential (PET-OMat) gave DFT its first guesses, and found no other low minimum by pushing the atoms around this vacancy. From the undistorted crystal, DFT reached the same energy. Also relaxed: Sr1, 0.35 eV higher (its largest move is Ga's 0.06 Å). That comparison is only on the relaxation's coarser k-points.", "The remaining notes are on the crystal's structure and ground state.", "Learned potentials relaxed some other structures of this formula and put them higher, and DFT didn't calculate them, so one may still be lower."]}, "run_times": {"this_property": ["The learned potential PET-OMat, relaxations of a supercell with a vacancy (83 atoms, 2 defect positions): 66 s on 16 vCPUs (AMD EPYC).", "r²SCAN relaxation in a fixed cell, 4 runs (18 k-points): from 54 s (83 atoms, 5 steps) to 1.7 min (83 atoms, 7 steps) on 16 vCPUs (AMD EPYC), summing to 5.5 min.", "r²SCAN single point, 2 runs (12 atoms): 11 s (126 k-points) and 28 s (525 k-points) on 4 vCPUs (AMD EPYC).", "r²SCAN single point, 3 runs (83 atoms): from 41 s (18 k-points) to 1.8 min (75 k-points) on 16 vCPUs (AMD EPYC), summing to 3.5 min.", "Together these used 2.7 vCPU-hours.", "Its runs, timed or not, include those on the perfect crystal, but not any shared ones behind its element's energy."]}}